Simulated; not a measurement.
{"formula": "ScPO4", "space_group": "I4_1/amd", "property": "the electronic and static permittivities, Born charges and optical vibrations at Γ", "method": {"name": "the dielectric response, starting from the crystal as relaxed in PBEsol", "program": "our DFT code", "run_in": "PBEsol", "as_run": ["Our DFT code calculated the response to a field and the vibrations at Γ by perturbation theory in PBEsol, for the relaxed crystal."], "by_quantity": ["birefringence: PBEsol, of the electrons alone, at long wavelengths; in size", "refractive index: PBEsol, of the electrons alone, at long wavelengths"], "in_general": "Perturbation theory gives the electronic permittivity and, except in most magnets, the Born charges. Where it can't take the ground state's functional, another stands in. Harmonic vibrations give the ions' part. Against measurements, r²SCAN's electronic permittivity was typically 5% off (HSE06's 2%), at worst 31% high or 66% low, and the top frequency 3%. Across 120 crystals, r²SCAN's static permittivity was typically 4% off below 20, and 21% above. Our DFT code gives the electrons' response and force constants. A repeat uses VASP. Our own scripts take slopes where runs give only forces or Berry phases, impose symmetry and sum rules, find the modes, and apply Gonze and Lee's formulas."}, "notes": ["Our DFT code calculated the response to a field and the vibrations at Γ by perturbation theory in PBEsol, for the relaxed crystal."], "structure": {"origin_choice": 2, "cell": {"a": 6.586, "c": 5.777}, "sites": [["Sc", "4a", 0, 0.75, 0.125], ["P", "4b", 0, 0.25, 0.375], ["O", "16h", 0, 0.0692, 0.2046]], "relaxed_in": "PBEsol", "starting_structure": "a measured one from the Crystallography Open Database"}, "values": {"electronic_permittivity": 3.84, "static_permittivity": 11.5, "refractive_index": 1.959, "birefringence": 0.14, "lowest_optical_vibration_at_Γ_in_cm⁻¹": 117, "highest_vibration_at_Γ_without_the_longitudinal_shift_in_cm⁻¹": 1060, "highest_vibration_at_Γ_with_the_longitudinal_shift_in_cm⁻¹": 1176}, "notes_on_the_results": {"notes": ["Electronic permittivity ε∞, with the ions held: 3.65 in the plane of a and b and 4.21 along c, with a mean of 3.84. Well below the gap and above the vibrations, the mean gives a refractive index of 1.959, and the birefringence is 0.140, with the higher index for a field along c.", "Born charges in e, as means over directions: Sc +4.02, P +3.90 (principal values +3.46, +3.46 and +4.79), O −1.98 (principal values −3.03, −1.89 and −1.03).", "Static permittivity, with the ions free and the cell held: 10.7 in the plane of a and b and 13.3 along c, with a mean of 11.5. Of the 7.71 that the ions add to the mean, 3.54 comes from the vibration at 269 cm⁻¹ (kinetic energy 63% Sc and 31% O), 2.66 from that at 324 cm⁻¹ (59% Sc and 40% O) and 0.67 from that at 965 cm⁻¹ (59% O and 41% P). The polar vibrations' mean frequency, weighted by what each adds and taken over inverse squares, is 313 cm⁻¹.", "Optical vibrations at Γ, without the longitudinal shift, run from 117 to 1060 cm⁻¹, and number 33. The lowest one's kinetic energy is 100% O, and the highest one's 62% O and 37% P. With the field that a long polar wave brings, the highest frequency in any direction is 1176 cm⁻¹, and that vibration's kinetic energy is 53% O and 46% P."]}, "run_times": {"this_calculation": ["Our DFT code, PBEsol DFPT Γ-point phonons, permittivity and Born charges with their ground state (12 atoms, 72 k-points, further k-points of its own for the field's response): 14 s on 4 vCPUs (AMD EPYC)."]}}